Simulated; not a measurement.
{"formula": "Mg2ZnSeS2", "space_group": "Cmc2_1", "property": "Seebeck coefficient against doping and temperature", "of": {"carriers": "holes"}, "method": {"name": "Boltzmann equation at a constant relaxation time, on HSE06's bands with spin–orbit coupling, as our own script fitted them to its levels and r²SCAN's", "program": "The DFT code and BoltzTraP2 26.3.1"}, "notes": ["BoltzTraP2 interpolated the bands from 100 k-points that symmetry leaves distinct, and misses further points near the edges by about 1 meV.", "Each mass is that of one parabolic band with as many holes and the same conductivity or Seebeck coefficient.", "The values without an axis are for grains of all orientations side by side.", "While one sign of carrier conducts, the coefficient depends on how the relaxation time changes with energy, and not on its length. The second set of values has scattering in proportion to the density of states, which in doped crystals missed measurements by more, nearly always falling short, and sometimes had the wrong sign.", "Doping only moves the Fermi level in the static crystal's bands, which is crude at 10²¹ per cm³. Phonon drag and polarons are left out, and whether the crystal can be so doped or so heated isn't calculated.", "The remaining notes are on the crystal's structure and ground state.", "The gap in r²SCAN is typically 20 to 30% too narrow, by our tests."], "caution": "Some of these results are doubtful; see the notes after them.", "values": {"net_doping_per_cm3": [1e+18, 1e+19, 1e+20, 1e+21], "seebeck_coefficient_microvolt_per_K": {"300 K": [574, 378, 199, 71], "600 K": [690, 492, 299, 135], "900 K": [756, 557, 361, 181]}, "seebeck_coefficient_with_scattering_by_density_of_states_microvolt_per_K": {"300 K": [480, 286, 123, 19], "600 K": [601, 404, 214, 64], "900 K": [671, 473, 278, 110]}, "seebeck_coefficient_by_axis_microvolt_per_K": {"a": {"300 K": [604, 407, 216, 59], "600 K": [692, 494, 298, 124], "900 K": [754, 556, 360, 180]}, "b": {"300 K": [592, 395, 212, 72], "600 K": [693, 495, 300, 125], "900 K": [746, 548, 351, 165]}, "c": {"300 K": [557, 361, 187, 76], "600 K": [688, 491, 300, 145], "900 K": [761, 562, 367, 189]}}, "conductivity_over_relaxation_time_1e18_per_ohm_m_s": {"300 K": [0.018, 0.18, 1.7, 13], "600 K": [0.014, 0.14, 1.4, 11], "900 K": [0.012, 0.12, 1.1, 10]}, "conductivity_over_relaxation_time_by_axis_1e18_per_ohm_m_s": {"a": {"300 K": [0.0093, 0.093, 0.96, 7.8], "600 K": [0.0082, 0.082, 0.8, 6.5], "900 K": [0.0067, 0.067, 0.66, 5.7]}, "b": {"300 K": [0.014, 0.14, 1.4, 12], "600 K": [0.012, 0.12, 1.2, 9.8], "900 K": [0.0096, 0.096, 0.94, 8.2]}, "c": {"300 K": [0.031, 0.3, 2.7, 19], "600 K": [0.022, 0.22, 2.1, 18], "900 K": [0.019, 0.19, 1.8, 17]}}, "fermi_level_below_the_valence_band_top_eV": {"300 K": [-0.1, -0.04, 0.03, 0.15], "600 K": [-0.28, -0.16, -0.03, 0.12], "900 K": [-0.48, -0.3, -0.12, 0.09]}, "conductivity_mass_in_electron_masses": {"300 K": [1.6, 1.6, 1.7, 2.2], "600 K": [2.0, 2.0, 2.1, 2.5], "900 K": [2.4, 2.4, 2.5, 2.8]}, "seebeck_mass_in_electron_masses": {"300 K": [1.9, 1.9, 2.1, 2.5], "600 K": [2.3, 2.3, 2.3, 2.6], "900 K": [2.5, 2.5, 2.6, 2.7]}, "highest_power_factor_over_relaxation_time_1e10_W_per_m_K2_s": {"300 K": 7.7, "600 K": 21, "900 K": 33}, "doping_at_that_power_factor_per_cm3": {"300 K": 3e+20, "600 K": 1e+21, "900 K": 1e+21}, "seebeck_coefficient_at_that_power_factor_microvolt_per_K": {"300 K": 126, "600 K": 135, "900 K": 181}, "gap_of_these_bands_eV": 3.74}, "structure": {"cell": {"a": 11.991, "b": 6.971, "c": 6.532}, "sites": [["Mg", "8b", 0.1706, 0.1625, 0], ["Zn", "4a", 0, 0.3251, 0.4845], ["Se", "4a", 0, 0.3421, 0.8607], ["S", "8b", 0.163, 0.1692, 0.3759]], "relaxed_in": "r²SCAN", "starting_structure": "a calculated one from the Alexandria database"}, "ground_state": {"method": "r²SCAN", "program": "dft", "energy_above_hull_meV_per_atom": 36, "magnetic_order": "none"}, "notes_on_the_results": {"notes": ["The bands are r²SCAN's, corrected by a fit to HSE06's own levels at 38 k-points. Near the edges the fit misses a point that is left out of it by about 1 meV, on average.", "The bands have a gap of 3.74 eV, against a gap of 3.32 eV in r²SCAN with spin–orbit coupling.", "Within 0.3 eV of their top, the valence bands have maxima at Γ (one valley), at Γ (one valley, 0.04 eV lower) and at Γ (one valley, 0.26 eV lower).", "The highest power factor is sought among the dopings of 10¹⁷ to 10²¹ per cm³ that give the coefficient the carriers' own sign, and leave the Fermi level within 0.5 eV of the gap. At 600 and 900 K it is still rising at one of those limits."], "on_the_method": {"known_error": "In our only tests with gaps over 1 eV in r²SCAN, on three oxides and TiCoSb, whose gaps reach 2.2 eV, it fell short of all 14 measured coefficients, typically by a third."}}, "run_times": {"this_property": ["r²SCAN+SOC single point with band energies, 4 runs (12 atoms, 36 k-points): from 14 s (bands at 8 k-points) to 35 s (bands at 55 k-points) on 16 vCPUs (AMD EPYC), summing to 1.7 min.", "Gaussian-process model of a hybrid's correction to the bands, 3 runs: 1 to 2 s each on 4 vCPUs (Intel Xeon), summing to 5 s.", "HSE06+SOC single point with band energies, 3 runs (12 atoms, 3×3×3 k-mesh, light settings): from 4.8 min (bands at 9 k-points) to 5.4 min (bands at 12 k-points) on 16 vCPUs, summing to 15 min.", "BoltzTraP2, band interpolation and Boltzmann transport (12 atoms, 18 bands, 100 irreducible k-points): 5 s on 4 vCPUs (Intel Xeon).", "BoltzTraP2, band interpolation and search for valleys (12 atoms, 18 bands, 100 irreducible k-points): 2 s on 4 vCPUs (Intel Xeon).", "Together these used 4.5 vCPU-hours."]}}